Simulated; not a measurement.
{"formula": "BiO(IO3)", "space_group": "Pca2_1", "property": "point defect", "of": {"defect": "Mg on Bi's site"}, "method": {"name": "r²SCAN+rVV10 supercell at one k-point, searched from several starting structures in PBEsol, corrected for its size, and set against HSE06's band edges", "program": "VASP 6.6.1, with our DFT code for the band edges and the permittivity, and pydefect 0.10.1 for the correction", "known_error": "Twenty-four acceptors' levels were 0.26 eV from measured ones on average, and mostly too deep; formation energies were 0.5 eV off for Schottky and Frenkel pairs, nearly all in halides, and a like calculation of neutral oxygen vacancies was 0.8 eV off."}, "notes": ["Charges from +3 to −1 were calculated, in a supercell of 96 atoms whose images lie 11.4 Å apart. There, at one mean-value k-point, away from Γ, VASP relaxed 16 defect structures with PBEsol, and then, with r²SCAN+rVV10, the best at each charge that the defect held. A relaxation stops, often at its first step in the second functional, once it is predicted to gain under 4 meV more in the first or 8 meV in the second, and that gain is counted. One that runs out of steps may have up to 50 meV left. The size correction (after Kumagai and Oba) uses a static permittivity of 17 to 41 by axis.", "The remaining notes are on the crystal's structure and ground state.", "Without spin–orbit coupling, a wide gap in r²SCAN+rVV10 of an oxide of Bi is typically within about 10% of the measured edge of absorption.", "With spin–orbit coupling a gap in r²SCAN+rVV10 is usually too narrow, so it needn't be nearer the real one than the gap without."], "caution": "Some of these results are doubtful; see the notes after them.", "structure": {"cell": {"a": 5.621, "b": 11.016, "c": 5.702}, "sites": [["Bi", "4a", 0.016, 0.1102, 0], ["I", "4a", 0.0021, 0.368, 0.4776], ["O", "4a", 0.1177, 0.2189, 0.3859], ["O", "4a", 0.1531, 0.7017, 0.227], ["O", "4a", 0.2398, 0.001, 0.7359], ["O", "4a", 0.2418, 0.4315, 0.1342]], "relaxed_in": "r²SCAN+rVV10", "starting_structure": "a measured one from the Crystallography Open Database"}, "values": {"host_band_gap_eV": 3.54, "stable_charges": null, "transition_levels": [{"charges": "+3/+2", "above_valence_band_eV": 0.09, "below_conduction_band_eV": 3.45}, {"charges": "+2/+1", "above_valence_band_eV": null, "below_conduction_band_eV": null}, {"charges": "+1/-1", "above_valence_band_eV": null, "below_conduction_band_eV": null}], "formation_energy_with_fermi_level_at_valence_band_top_eV": {"+3": 0.88, "+2": 0.97, "+1": null, "-1": 3.14}, "formation_energy_with_fermi_level_in_mid_gap_eV": 1.36, "growth_for_these_energies": {"chemical_potentials_from_elements_at_0_K_eV": {"Mg": -6.23, "Bi": -2.97}, "in_equilibrium_with": ["I₂ gas at 1000 K and 1 bar", "solid Bi₄O₇ from the Materials Project", "solid BiMgIO₆ (structure by analogy)"]}, "unpaired_electrons": {"+3": 0, "+2": 1, "+1": 0, "-1": 0}}, "ground_state": {"method": "r²SCAN+rVV10", "program": "our DFT code", "energy_above_hull_meV_per_atom": 0, "magnetic_order": "none"}, "notes_on_the_results": {"notes": ["Aligned by the mean electrostatic potential, HSE06's valence-band top lies 0.53 eV below r²SCAN+rVV10's, and its conduction-band bottom 0.27 eV above r²SCAN+rVV10's, whose gap is 2.74 eV with the supercell's settings. These values leave out spin–orbit coupling, which narrows the ground state's gap by 0.23 eV. Unless it is said below, a deep level stays put while those edges move, so its depth changes by that edge's shift.", "At a charge of −1, it has 6 O at 2.06 to 2.46 Å, where Bi had 7 O at 2.27 to 2.76 Å (of which 1 O is now 3.07 Å away), and lies 0.3 Å off the site. At a charge of +2, with one unpaired electron and 80% of the atoms' spin on two O, it has 7 O at 2.08 to 2.63 Å, where Bi had 7 O at 2.27 to 2.76 Å (of which 1 O is now 2.83 Å away), and lies 0.7 Å off the site, and one O atom has moved 1.6 Å off its site, and two O have formed a bond of 1.38 Å. At a charge of +3, it has 6 O at 2.07 to 2.23 Å, where Bi had 7 O at 2.27 to 2.76 Å (of which 2 O are now 2.57 to 2.94 Å away), and lies 0.8 Å off the site, and 2 O atoms have moved 1.2 to 1.5 Å off their sites, and two O have formed a bond of 1.39 Å.", "At a charge of +1 it or the atoms near it can rearrange, but the best such structure that was found misses being stable by 0.32 eV where it comes nearest: it has 6 O at 2.03 to 2.41 Å, where Bi had 7 O at 2.27 to 2.76 Å (of which 2 O are now 2.73 to 2.88 Å away), and lies 0.5 Å off the site, and one O atom has moved 1.5 Å off its site, and two O have formed a bond of 1.48 Å.", "By these energies the crystal can't form from I₂ and O₂ at 1000 K and 1 bar (−1.06 eV for I and −1.10 eV for O), so the growth that needs the least of those gases is taken, whether or not it is the best.", "That near the valence-band top, and at so high a charge, (+3/+2) may not lie in the gap at all, given the error of the correction for the cell's size.", "These further numbers aren't settled. By r²SCAN+rVV10's own states, at +3, +2, +1 and −1, (+2/−1) lies 0.72 eV above the valence-band top. At a charge of 0 the search for a trapped hole found one that is bound by 0.52 eV, but only 25% of it lies on its leading atom. The distortion that traps the hole costs 0.64 eV, so that its light would peak at 2.38 eV.", "The closed shell at a charge of +1 came out unstable beside a stable open one, from whose structure it wasn't started. So a lower form or spin of it may have been missed, and its energy and levels aren't settled. A charge of 0 may be stable too, since there is only a bound on its energy.", "These numbers aren't settled, and are only for information. The charges that came out stable are +3, +2 and −1. With the Fermi level at the valence-band top, the formation energy came out at 2.02 eV at a charge of +1. Counted from the valence-band top, the runs put the level (+2/−1) at 0.72 eV.", "With the Fermi level less than 0.41 eV below the conduction-band bottom its energy is below zero, so it would form until it had pushed the Fermi level back.", "The level (+3/+2) lies inside r²SCAN's own valence band, and would leave the gap if it moved with that edge to HSE06's. By this method, the last hole at a charge of +3 is bound hardly more deeply, if at all, than one that traps itself in the perfect crystal, which gains 0.35 eV with its self-interaction avoided. So it may belong or pass to the host, and that charge may not be stable. This Mg has no valence electron left to give once the defect's charge is −1, so at +3 the further holes are on the host's atoms. Only the nearest neighbours are listed, so longer bonds may be left out. In such a compound of Bi, HSE06's gap may be too wide as well as too narrow, and the levels' depths err with it. The edges' error also passes into the formation energies of charged states, and of those with a shallow or localised carrier."]}, "run_times": {"this_property": ["Our DFT code, r²SCAN single point (24 atoms, 24 k-points): 15 s on 4 vCPUs (AMD EPYC).", "Our DFT code, r²SCAN single point (24 atoms, 120 k-points): 10 s on 16 vCPUs (AMD EPYC).", "Our DFT code, r²SCAN single point with band energies, 3 runs (24 atoms, 24 k-points): from 13 s (bands at 48 k-points) to 21 s (bands at 61 k-points) on 16 vCPUs, summing to 54 s.", "Our DFT code, HSE06 single point with band energies (24 atoms, 24 k-points, bands at 4 k-points): 2.8 min on 16 vCPUs (AMD EPYC).", "Our DFT code, r²SCAN single point with band energies (24 atoms, 75 k-points, bands at 4 k-points): 31 s on 4 vCPUs (AMD EPYC).", "Our DFT code, r²SCAN DFPT Γ-point phonons, permittivity and Born charges with their ground state (24 atoms, 24 k-points, further k-points of its own for the field's response): 1.8 min on 16 vCPUs (AMD EPYC).", "Our DFT code, r²SCAN DFPT Γ-point phonons with their ground state (24 atoms, 100 k-points): 3.3 min on 16 vCPUs (AMD EPYC).", "pydefect, finite-size charge corrections, 26 runs: 2 to 3 s each on 4 vCPUs (Intel Xeon), summing to 57 s.", "Its runs, timed or not, include those on the perfect crystal, and any on an element, but not those behind its hull of competing phases."]}}